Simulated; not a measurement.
{"formula": "Am2Zr2O7", "space_group": "Fd-3m", "property": "band gap", "method": {"name": "HSE06, without phonons or spin–orbit coupling", "program": "our DFT code", "known_error": "We have no test on such magnets, and in our tests on four magnetic dioxides of actinides HSE06 missed the measured gap by 0.3 eV on average."}, "notes": ["With americium this gap may depend on the code: in our one test, of its diiodide, VASP's was 0.4 eV narrower than our DFT code's.", "HSE06 with spin–orbit coupling isn't set up here for magnets.", "Spin–orbit coupling, which is left out, splits a partly filled f shell, and may change this gap markedly.", "The remaining notes are on the crystal's structure and ground state.", "Nearly all the compounds of Am from which the hull is built are copies of like elements' compounds, so a missing competing phase is likelier than usual.", "A partly filled 5f shell has several states in r²SCAN, and a calculation can end in one that is up to 0.1 eV per atom above the lowest, with another gap and another ranking of the magnetic orders. In our tests against measurement, r²SCAN bound trivalent americium too weakly, by about 0.8 eV for each Am atom, and tetravalent by 0.4. So it can make americium divalent where it really isn't.", "The ground state's moments on americium are the spins alone, without the orbital moments that spin–orbit coupling brings. In trivalent americium, the usual kind, the orbital moment cancels the spin, so americium may really have no moment.", "r²SCAN puts the filled 5f levels of americium too high and the empty ones too low, so the real gap may be much wider than r²SCAN's, as it was by 1.5 to 2 eV in our tests of three dioxides.", "The ground state's two gaps alone don't show whether spin–orbit coupling has inverted the bands.", "r²SCAN can choose the wrong magnetic order, or give one to a crystal that really has none."], "structure": {"origin_choice": 2, "cell": {"a": 10.66}, "sites": [["Am", "16c", 0, 0, 0], ["Zr", "16d", 0.5, 0.5, 0.5], ["O", "8a", 0.125, 0.125, 0.125], ["O", "48f", 0.4145, 0.125, 0.125]], "relaxed_in": "r²SCAN", "starting_structure": "a guess, made by putting other elements into another crystal's structure, with its cell estimated from like compounds, by learned potentials and a fit to DFT's volumes"}, "values": {"band_gap_eV": 2.95, "gap_type": "direct", "valence_top_at": "Γ", "conduction_bottom_at": "Γ", "least_direct_gap_eV": 2.95, "band_gap_with_spin_orbit_eV": null}, "ground_state": {"method": "r²SCAN", "program": "our DFT code", "energy_above_hull_meV_per_atom": 0, "band_gap_eV": 0.52, "band_gap_with_spin_orbit_eV": 0.36, "magnetic_order": "ferromagnetic"}, "notes_on_the_results": {"notes": ["Both edges belong to the majority spin."]}, "run_times": {"this_property": ["Our DFT code, HSE06 single point with band energies, 2 runs (22 atoms, 3×3×3 k-mesh, bands at 3 k-points, spin-polarised): 3.3 to 3.5 min each on 16 vCPUs (Intel Xeon).", "Our DFT code, PBEsol+U single point, 2 runs (22 atoms, 2×2×2 k-mesh, spin-polarised): 18 to 24 s each on 4 vCPUs (Intel Xeon).", "Our DFT code, PBEsol+U search for the lowest filling of the orbitals (22 atoms, 2×2×2 k-mesh, spin-polarised, light settings): 47 s on 4 vCPUs (Intel Xeon).", "Together these used 1.9 vCPU-hours."]}}